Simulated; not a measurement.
{"formula": "IrCuGa", "space_group": "P-6m2", "property": "Bader charges", "method": {"name": "r²SCAN, with Bader's analysis of the density", "program": "our DFT code", "known_error": "In our tests on over 100 crystals, our DFT code's and VASP's mean charges of an element differed by 0.01 e in the median, and by about 0.3 e at most, in perchlorates, where our DFT code's match a calculation with all the electrons."}, "notes": ["A Bader charge is not an oxidation state: in a salt it's usually smaller, and in an alloy it also counts how the atoms share the space.", "Our own script averages the atoms' charges, and gives any maximum of the density on a bond between two like atoms of a non-metal or metalloid to those atoms.", "Electrons between the atoms, as in an electride, count as an atom's unless the density has a maximum there.", "The values leave out spin–orbit coupling."], "structure": {"cell": {"a": 4.068, "c": 2.77}, "sites": [["Ir", "1a", 0, 0, 0], ["Cu", "1d", "1/3", "2/3", 0.5], ["Ga", "1f", "2/3", "1/3", 0.5]], "relaxed_in": "r²SCAN", "starting_structure": "a calculated one from the Alexandria database"}, "values": {"mean_charges_e": {"Ir": -0.73, "Cu": 0.12, "Ga": 0.6}, "mean_basin_volumes_Å3": {"Ir": 18.1, "Cu": 10.7, "Ga": 10.9}}, "ground_state": {"method": "r²SCAN", "program": "our DFT code", "energy_above_hull_meV_per_atom": 108, "magnetic_order": "none"}, "notes_on_the_results": {"notes": ["The remaining notes are on the crystal's structure and ground state.", "The crystal's relaxation began in space group P3m1 with 3 atoms in the primitive cell, and ended within 0.03 Å of the higher symmetry of space group P-6m2."]}, "run_times": {"this_property": ["Our DFT code, r²SCAN single point with Bader charges (3 atoms, 6,144 k-points): 23 s on 4 vCPUs (Intel Xeon)."]}}